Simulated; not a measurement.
{"formula": "CsLaNb2O7", "space_group": "P4/mmm", "property": "orbital make-up of the electronic states", "method": {"name": "r²SCAN, with Löwdin's projections of the states", "program": "our DFT code", "known_error": "In our tests on 61 crystals, our DFT code and VASP agreed within 0.05 eV on a centre and 1 point on a share nine times in ten, but another choice of orbitals often changes a share by 10 to 60% of itself, and typically moves a centre by 0.1 eV, or by 0.3 for an early metal's d and 0.7 for a metal's p."}, "notes": ["Our DFT code projects the states on free atoms' orbitals, made orthogonal by Löwdin's method, and our own script averages over energy, so counts and shares are approximate.", "A shell's centre is the mean energy of the middle 80% of its filled states, over all its element's atoms, and its marks are the means around their 10% and 90% points. Its count includes its share of the bonds, so a formally empty shell has one too.", "What a shell has below the lowest energy that is counted, as in the 2s bands of N, O and F, is left out, so its count can be short.", "Energies are from the valence-band top, and states are counted down to −12 eV, or −17 for Cs 5p. A shell may have gaps between its marks, so its centre is a mean and needn't be a level. Weight in a distant band can pull a mark far out, and the centre too.", "The shares of the highest filled and the lowest empty state are means over any states that are degenerate with them. Those within 0.3 eV can differ, since a flatter band nearby can outweigh that state.", "The rest of the states lies in shells that aren't named, such as most elements' outer s, or in no orbital, as between the atoms. Most metals' empty p shells aren't projected on, so their neighbours' counts and shares take in part of that weight.", "The empty d shell of Cs isn't projected on, so the other atoms' shares take in part of that weight.", "The d shell of La is wide enough to take in part of the neighbours' states, so its weight in the filled states can be too high.", "The f shell of La is empty in the free atom, so its count is mixed in from other states, and its weight in the filled states depends much on the projection.", "These states are calculated without spin–orbit coupling, which would split Cs 5p.", "The remaining notes are on the crystal's structure and ground state.", "The gap in r²SCAN is typically 20 to 30% too narrow, by our tests."], "structure": {"cell": {"a": 3.902, "c": 11.356}, "sites": [["Cs", "1a", 0, 0, 0], ["La", "1b", 0, 0, 0.5], ["Nb", "2h", 0.5, 0.5, 0.3002], ["O", "1d", 0.5, 0.5, 0.5], ["O", "2h", 0.5, 0.5, 0.1441], ["O", "4i", 0, 0.5, 0.3372]], "relaxed_in": "r²SCAN", "starting_structure": "a measured one from the Crystallography Open Database"}, "values": {"filled_shells": {"Cs 5p": {"electrons_per_atom": 6.0, "centre_eV": -6.54, "lower_mark_eV": -7.1, "upper_mark_eV": -5.7}, "La 5d": {"electrons_per_atom": 1.1, "centre_eV": -2.74, "lower_mark_eV": -4.6, "upper_mark_eV": -0.7}, "La 4f": {"electrons_per_atom": 0.2, "centre_eV": -1.65, "lower_mark_eV": -4.0, "upper_mark_eV": -0.3}, "Nb 4d": {"electrons_per_atom": 2.5, "centre_eV": -3.79, "lower_mark_eV": -5.2, "upper_mark_eV": -1.9}, "O 2p": {"electrons_per_atom": 4.9, "centre_eV": -2.33, "lower_mark_eV": -4.6, "upper_mark_eV": -0.5}}, "shares_within_0.3_eV_of_the_valence_band_top_percent": {"O 2p": 94, "La 5d": 2, "La 4f": 1, "Nb 4d": 1, "the rest": 3}, "shares_within_0.3_eV_of_the_conduction_band_bottom_percent": {"Nb 4d": 93, "O 2p": 3, "La 5d": 2, "La 4f": 2, "the rest": 1}, "shares_of_the_highest_filled_state_percent": {"O 2p": 95, "La 4f": 3, "the rest": 2}, "shares_of_the_lowest_empty_state_percent": {"Nb 4d": 96, "La 5d": 4}}, "ground_state": {"method": "r²SCAN", "program": "our DFT code", "energy_above_hull_meV_per_atom": 10, "magnetic_order": "none"}, "notes_on_the_results": {"notes": ["The highest energy at which Cs 5p holds most of the states is −5.84 eV, and the next band begins 0.40 eV above that."]}, "run_times": {"this_property": ["Our DFT code, r²SCAN single point with density of states (11 atoms, 147 k-points, 980-point k-mesh for the density of states): 11 s on 16 vCPUs (AMD EPYC)."]}}